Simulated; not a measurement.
{"formula": "Ba3Zr2S7", "space_group": "P4_2/mnm", "property": "each d shell's own U and V, and the gap and moments with them", "method": {"name": "linear response for U and V in r²SCAN, starting from the crystal as relaxed in r²SCAN+rVV10", "program": "dft", "settings": {"element": "Zr"}, "run_in": "r²SCAN+U+V", "as_run": ["The DFT code calculated U and V by linear response in r²SCAN, without spin and with no atom moved, and repeated that until they were self-consistent."], "by_quantity": ["band gap: r²SCAN with its own U and V"], "in_general": "U, the repulsion within a d shell, and V, that with the ligands' p shells, come from their occupations' response to shifted levels, self-consistently in r²SCAN, on the ground state's structure and magnetic order. A U belongs to its functional and orbitals, here the 2+ ions'. Gaps missed measured ones by 0.4 eV on average in chlorides, bromides and chalcogenides, and 1 in oxides. MnF₂'s is over 3 eV too narrow. The DFT code calculates the states, their responses and each U and V. Our own scripts take means, gaps and orbitals' shares from its outputs, and the middle of any V that it gives only as a range.", "caveats": ["U and V are calculated, but the orbitals on which they act were chosen here partly for giving gaps nearer to some measured ones, perhaps including this crystal's."]}, "notes": ["The DFT code calculated U and V by linear response in r²SCAN, without spin and with no atom moved, and repeated that until they were self-consistent."], "structure": {"cell": {"a": 7.094, "c": 25.373}, "sites": [["Ba", "4f", 0.2455, 0.2455, 0], ["Ba", "8j", 0.2624, 0.2624, 0.1813], ["Zr", "8j", 0.2506, 0.2506, 0.4002], ["S", "4e", 0, 0, 0.1111], ["S", "4e", 0, 0, 0.4176], ["S", "4g", 0.2087, 0.7913, 0], ["S", "8h", 0, 0.5, 0.0956], ["S", "8j", 0.2174, 0.2174, 0.3019]], "relaxed_in": "r²SCAN+rVV10", "starting_structure": "a measured one from the Crystallography Open Database"}, "values": {"mean_U_by_linear_response_in_r²SCAN_in_eV": 3.52, "mean_V_to_the_ligands_by_linear_response_in_r²SCAN_in_eV": 0.84, "band_gap_by_r²SCAN+U+V_in_eV": 1.89, "band_gap_by_r²SCAN+U_with_its_own_U_and_no_V_in_eV": 1.74, "largest_moment_of_an_atom_by_r²SCAN+U+V_in_μB": 0}, "notes_on_the_results": {"notes": ["U: Zr 3.52 eV. V: Zr–S 0.85 eV at 2.51 Å and 0.85 eV at 2.56 Å, with 0.80 to 0.84 eV at lengths between.", "Raising the d levels of one Zr atom drives electrons out of its shell at 0.410 per eV with the potential held, and at 0.189 once the other electrons have responded. U is roughly the difference of those two rates' reciprocals.", "Occupations of the natural d orbitals, out of 1: Zr, 2.18 electrons, 0.33, 0.31, 0.16 × 2, 0.14 of each spin.", "Band gap: U and V give 1.89 eV, the same U alone gives 1.74 eV, and plain r²SCAN gives 1.09 eV.", "Within 0.3 eV of the k-mesh's band edges, the valence band is 96% S p, and the conduction band 84% Zr d. Here d is counted on the 2+ ions' orbitals."]}, "run_times": {"this_calculation": ["r²SCAN+U+V self-consistent Hubbard parameters by DFPT with ground states and bands (48 atoms, 4 k-points, 4-point q-mesh): 42 min on 32 vCPUs (Intel Xeon)."]}}